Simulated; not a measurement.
{"formula": "Hf4CuAu", "space_group": "P4/mmm", "property": "optical response and colour of a metal", "method": {"name": "r²SCAN", "program": "dft", "known_error": "In our tests on 21 metals, its reflectance near 633 nm missed the measured one by 4 percentage points in the median, but by 19 to 28 in copper, TiN and AuAl₂, and in an earlier test by 38 in VN."}, "notes": ["The spectrum is that of independent particles, without local fields or spin–orbit coupling. The free electrons' damping isn't calculated, but taken as 0.1 eV. The transitions between bands are smeared by 0.1 eV, and their lifetimes, which would smooth peaks and dips, are left out.", "A reflectance is a flat surface's at normal incidence, and the colour is that of its mirror reflection in daylight. They and ε are means over polarisations. The film is free-standing and has that mean ε, and the sunlight is AM1.5G. The sphere is far smaller than the wavelength, and a value for a range is a mean over photon energy. The dip is the lowest clear local minimum from 390 to 750 nm, and its place is only rough.", "The lowest plasmon is taken as the first energy at which ε₁ rises through zero with an ε₂ under 2, or under 5 if that zero is sharp. The strongest peak of energy loss can lie far higher. Over 8 eV ε₁ often grazes zero, so the plasmon can be many eV wide, and another zero could have counted. Its energy hasn't been tested against measurement."], "values": {"unscreened_plasma_energy_of_free_electrons_eV": 3.29, "least_unscreened_plasma_energy_over_polarisations_eV": 2.48, "polarisation_of_plasmon_and_onset": "across c", "lowest_plasmon_eV": 15.5, "interband_onset_eV": null, "reflectance_percent": {"450 nm": 51, "550 nm": 50, "633 nm": 49, "650 nm": 50}, "permittivity_at_633_nm": {"ε1": 4.8, "ε2": 18}, "dip_in_reflectance": {"wavelength_nm": 650, "reflectance_percent": 49}, "interband_ε2": {"0.5 eV": 68, "0.75 eV": 48, "1 eV": 36, "1.25 eV": 27, "1.5 eV": 24, "2 eV": 19, "3 eV": 20, "5 eV": 8.0}, "colour_CIELAB": {"L*": 77, "a*": 0, "b*": -1, "C*": 1}, "sunlight_absorbed_by_an_opaque_piece_percent": 44, "daylight_through_a_10_nm_film_percent": 22, "width_of_hyperbolic_range_eV": 0.0, "absorption_of_a_small_sphere_in_water_um2_per_um3": {"400 to 700 nm": 12, "700 to 1350 nm": 5.3}, "mean_interband_ε2_from_800_to_2500_nm": 38}, "structure": {"cell": {"a": 3.194, "c": 11.427}, "sites": [["Hf", "2g", 0, 0, 0.3322], ["Hf", "2h", 0.5, 0.5, 0.1505], ["Cu", "1a", 0, 0, 0], ["Au", "1d", 0.5, 0.5, 0.5]], "relaxed_in": "r²SCAN", "starting_structure": "a calculated one from the Alexandria database"}, "ground_state": {"method": "r²SCAN", "program": "dft", "energy_above_hull_meV_per_atom": 2, "magnetic_order": "none"}, "notes_on_the_results": {"notes": ["The free electrons' plasma energy is 3.29 eV (3.6 across c and 2.5 along c). The plasmon is given for light polarised across c, where the crystal conducts best. That polarisation's ε₁ first rises through zero at 0.58 eV, but with an ε₂ of 46 that is too damped to count as a plasmon. The lowest zero that is sharp, or has little loss, is the plasmon at 15.50 eV.", "Up to 8 eV, the mean ε₂ of the transitions between bands has local peaks of 68 at 0.5 eV and 9.4 at 5.6 eV. For light polarised across c, the ε₂ of the transitions between bands is already over 1 at 0.3 eV, the lowest energy that is looked at, so no onset is given. A clear window, in which it stays under 1 just above the plasmon, is looked for only where the plasmon lies under 5 eV.", "At 633 nm, by axis, ε is 8.0 + 17i across c and −1.8 + 20i along c. Depending on the polarisation, it reflects 46% across c and 56% along c, a contrast of 9 points by the unrounded values.", "The absorption of a small sphere of it in water has no strong, clear peak between 0.5 and 5 eV, but rises to 51 μm² per μm³ by 5 eV. The sphere's plasmon needs ε₁ near −3.5 and a small ε₂.", "From 5.33 eV to 6.28 eV, ε₁ is negative for one polarisation and positive for another, and that is the widest of several such stretches. But to count as hyperbolic it has to be larger in size than ε₂ in both, and no such range is 0.05 eV wide. Within that stretch it comes nearest at 5.65 eV, where ε is −1.2 + 9.8i across c and 0.99 + 8.6i along c."]}, "run_times": {"this_property": ["r²SCAN single point with independent-particle optics (6 atoms, 512 k-points, 128-point k-mesh for the optics, 127 bands, k·p interpolation between the k-points): 70 s on 4 vCPUs (AMD EPYC)."]}}